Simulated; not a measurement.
{"formula": "Ba5Rh2Au", "space_group": "I4/mcm", "property": "plasma frequency and Fermi velocity", "method": {"name": "r²SCAN", "program": "The DFT code and BoltzTraP2 26.3.1", "known_error": "In our tests on 28 metals, its plasma frequencies missed the measured ones by 13% in the median and were mostly too high, most of all in the magnets Fe and FeSn, at 1.7 and 2.6 times the measured."}, "notes": ["BoltzTraP2 interpolated the bands from 301 irreducible k-points. The sums over the Fermi surface are at 300 K, without spin–orbit coupling. The plasma frequency is Drude's, unscreened. All electrons are taken to have one mean free path λ, which isn't calculated. Correlations that make electrons heavier are left out."], "values": {"plasma_frequency_eV": 2.1, "rms_fermi_velocity_1e5_m_per_s": 2.61, "resistivity_times_mean_free_path_1e-16_ohm_m2": 32.5, "lowest_plasma_frequency_eV": 2.0, "highest_plasma_frequency_eV": 2.28, "resistivity_times_mean_free_path_along_best_axis_1e-16_ohm_m2": 29.8, "resistivity_times_mean_free_path_along_worst_axis_1e-16_ohm_m2": 34.0}, "structure": {"cell": {"a": 8.377, "c": 15.623}, "sites": [["Ba", "4c", 0, 0, 0], ["Ba", "16l", 0.1711, 0.6711, 0.1323], ["Rh", "8h", 0.3788, 0.8788, 0], ["Au", "4a", 0, 0, 0.25]], "relaxed_in": "r²SCAN", "starting_structure": "a calculated one from the Alexandria database"}, "ground_state": {"method": "r²SCAN", "program": "dft", "energy_above_hull_meV_per_atom": 12, "magnetic_order": "none"}, "notes_on_the_results": {"notes": ["The plasma frequency is 2.00 eV in the ab plane and 2.28 along c, with a root mean square of 2.10. On their own k-mesh, these sums have 0.84 states per eV and atom at the Fermi level.", "The resistivity times λ is 34.0 × 10⁻¹⁶ Ω m² in the ab plane and 29.8 along c, with a harmonic mean of 32.5."]}, "run_times": {"this_property": ["r²SCAN single point with band energies, 7 runs (16 atoms, 5×5×5 k-mesh): from 12 s (bands at 20 k-points) to 63 s (bands at 320 k-points) on 16 vCPUs (AMD EPYC), summing to 4.2 min.", "BoltzTraP2, band interpolation and Boltzmann transport, 4 runs (16 atoms, 8 bands): from 2 s (20 irreducible k-points) to 3 s (301 irreducible k-points) on 4 vCPUs (Intel Xeon), summing to 9 s.", "Together these used 68 vCPU-minutes."]}}